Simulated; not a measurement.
{"formula": "Ga2SeO6", "space_group": "P4_2/mnm", "property": "spin–orbit splittings at the band edges", "method": {"name": "r²SCAN with spin–orbit coupling", "program": "dft", "known_error": "In our tests on 11 semiconductors with no atom heavier than tellurium, r²SCAN's split-off energies were typically 5% under the measured ones (in Carrier and Wei, arXiv:cond-mat/0403409), while its gaps are usually too narrow, and its spin splittings have had only one test against measurement (Sakano et al., arXiv:1205.3005)."}, "notes": ["The bands, and so the gap, were made self-consistent with spin–orbit coupling, with no atom moved.", "The crystal has an inversion, which with time reversal keeps every level twofold, so no band's spins are split."], "values": {"r²SCAN_gap_without_the_coupling_eV": 1.08, "r²SCAN_gap_with_the_coupling_eV": 1.08, "valence_top_at": "Γ", "conduction_bottom_at": "Γ", "valence_spin_splitting_meV": 0, "valence_spin_splitting_coefficient_α_eV_Å": 0, "conduction_spin_splitting_meV": 0, "conduction_spin_splitting_coefficient_α_eV_Å": 0}, "structure": {"cell": {"a": 4.462, "c": 8.696}, "sites": [["Ga", "4e", 0, 0, 0.3349], ["Se", "2a", 0, 0, 0], ["O", "4f", 0.2893, 0.2893, 0], ["O", "8j", 0.3122, 0.3122, 0.3443]], "relaxed_in": "r²SCAN", "starting_structure": "a calculated one from the Open Quantum Materials Database"}, "ground_state": {"method": "r²SCAN", "program": "dft", "energy_above_hull_meV_per_atom": 60, "magnetic_order": "none"}, "notes_on_the_results": {"notes": ["Without the coupling, neither edge is a threefold level that lies clear of the other bands, so no split-off energy is given.", "The remaining notes are on the crystal's structure and ground state.", "At its size, the gap in r²SCAN is typically 20 to 40% too narrow, by our tests, and can be under half the real one."]}, "run_times": {"this_property": ["r²SCAN+SOC single point with band energies (18 atoms, 75 k-points, with a search for the band edges over many further k-points): 9 s on 16 vCPUs (Intel Xeon)."]}}